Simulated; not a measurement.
{"formula": "Gd2CuO4", "space_group": "I4/mmm", "property": "the electronic and static permittivities, Born charges and optical vibrations at Γ", "method": {"name": "the dielectric response, starting from the crystal as relaxed in r²SCAN0", "program": "our DFT code", "run_in": "r²SCAN, with PBEsol+U's ε∞", "as_run": ["A magnet's response isn't set up here in r²SCAN0, so the crystal was relaxed again in r²SCAN. Its cell is then 0.7% larger, and its gap on the k-mesh is 0.42 eV."], "in_general": "Perturbation theory gives the electronic permittivity and, except in most magnets, the Born charges. Where it can't take the ground state's functional, another stands in. Harmonic vibrations give the ions' part. Against measurements, r²SCAN's electronic permittivity was typically 5% off (HSE06's 2%), at worst 31% high or 66% low, and the top frequency 3%. Across 120 crystals, r²SCAN's static permittivity was typically 4% off below 20, and 21% above. Our DFT code gives the electrons' response and force constants. A repeat uses VASP. Our own scripts take slopes where runs give only forces or Berry phases, impose symmetry and sum rules, find the modes, and apply Gonze and Lee's formulas."}, "notes": ["A magnet's response isn't set up here in r²SCAN0, so the crystal was relaxed again in r²SCAN. Its cell is then 0.7% larger, and its gap on the k-mesh is 0.42 eV."], "caution": "Some of these results are doubtful; see the notes after them.", "structure": {"cell": {"a": 3.874, "c": 11.808}, "sites": [["Gd", "4e", 0, 0, 0.3502], ["Cu", "2a", 0, 0, 0], ["O", "4c", 0, 0.5, 0], ["O", "4d", 0, 0.5, 0.25]], "relaxed_in": "r²SCAN0", "starting_structure": "a calculated one from the Materials Project"}, "values": {"electronic_permittivity": "6.91 (in PBEsol+U, on the structure from r²SCAN)", "static_permittivity": 20.3, "refractive_index": "2.628 (in PBEsol+U, on the structure from r²SCAN)", "birefringence": "0.65 (in PBEsol+U, on the structure from r²SCAN)", "lowest_optical_vibration_at_Γ_in_cm⁻¹": "112 (in r²SCAN)", "highest_vibration_at_Γ_without_the_longitudinal_shift_in_cm⁻¹": "557 (in r²SCAN)", "highest_vibration_at_Γ_with_the_longitudinal_shift_in_cm⁻¹": 615}, "notes_on_the_results": {"notes": ["Our DFT code calculated the vibrations at Γ and the Born charges in r²SCAN, from the forces and the Berry phases with atoms moved, for the relaxed crystal, in its magnetic order and averaged over that order's domains. Perturbation theory here doesn't take that functional with spin, so the electronic permittivity is PBEsol+U's, on the same structure. HSE06 gave no electronic permittivity. The electrons did not reach self-consistency. So PBEsol stood in, with a U of 7 eV on Cu. In our tests PBEsol+U's value was 8 to 34% above HSE06's in seven magnets, so it doesn't compare well with another crystal's in HSE06.", "Electronic permittivity ε∞, with the ions held: 7.99 in the plane of a and b and 4.74 along c, with a mean of 6.91. Well below the gap and above the vibrations, the mean gives a refractive index of 2.628, and the birefringence is 0.650, with the lower index for a field along c.", "Born charges in e, as means over directions: Gd +3.97, Cu +1.95 (principal values +0.55, +2.65 and +2.65), O1 −2.33 (principal values −3.09, −2.08 and −1.83), O2 −2.61 (principal values −2.79, −2.79 and −2.27).", "Static permittivity, with the ions free and the cell held: 23.0 in the plane of a and b and 14.9 along c, with a mean of 20.3. Of the 13.4 that the ions add to the mean, 4.53 comes from the vibration at 290 cm⁻¹ (kinetic energy 80% O and 18% Cu), 3.58 from that at 112 cm⁻¹ (49% Cu, 30% O and 21% Gd) and 2.69 from that at 260 cm⁻¹ (85% O). The polar vibrations' mean frequency, weighted by what each adds and taken over inverse squares, is 178 cm⁻¹.", "Optical vibrations at Γ, without the longitudinal shift, in cm⁻¹: 112* (×2), 118 (×2), 133*, 218, 260*, 266, 290* (×2), 347, 350* (×2), 515 (×2), 516*, 557* (×2). Those marked * are infrared-active. The lowest one's kinetic energy is 49% Cu, 30% O and 21% Gd, and the highest one's 87% O and 13% Cu. With the field that a long polar wave brings, the highest frequency in any direction is 615 cm⁻¹.", "For comparison, the crystal was relaxed again and calculated wholly in PBEsol, with a U of 7 eV on Cu. Its volume there is 1.6% smaller. That gives a mean electronic permittivity of 6.94 and a static one of 21.8, with the lowest vibration at 110 cm⁻¹."], "on_the_method": {"caveats": ["Our DFT code calculated the vibrations at Γ and the Born charges in r²SCAN, from the forces and the Berry phases with atoms moved, for the relaxed crystal, in its magnetic order and averaged over that order's domains. Perturbation theory here doesn't take that functional with spin, so the electronic permittivity is PBEsol+U's, on the same structure. HSE06 gave no electronic permittivity. The electrons did not reach self-consistency. So PBEsol stood in, with a U of 7 eV on Cu. In our tests PBEsol+U's value was 8 to 34% above HSE06's in seven magnets, so it doesn't compare well with another crystal's in HSE06."]}}, "run_times": {"this_calculation": ["Our DFT code, r²SCAN single point, 2 runs (14 atoms, spin-polarised): 26 s (75 k-points) and 1.8 min (200 k-points) on 4 vCPUs (Intel Xeon).", "Our DFT code, r²SCAN single point (14 atoms, 256 k-points, spin-polarised): 61 s on 16 vCPUs (AMD EPYC).", "Our DFT code, r²SCAN relaxation (14 atoms, 120 k-points, spin-polarised, 9 steps): 69 s on 16 vCPUs (AMD EPYC).", "Our DFT code, r²SCAN single point with band energies, 2 runs (14 atoms, 200 k-points, spin-polarised): 24 s (bands at 21 k-points) and 30 s (bands at 135 k-points) on 16 vCPUs (AMD EPYC).", "Our DFT code, r²SCAN finite-difference Γ-point phonons with their ground state (14 atoms, 128 k-points, spin-polarised): 6.6 min on 16 vCPUs (AMD EPYC).", "Our DFT code, r²SCAN single point with Berry-phase polarisation, 10 runs (14 atoms, 7×7×7 k-mesh, spin-polarised): 58 s to 7.6 min each on 16 vCPUs, summing to 28 min.", "Our DFT code, HSE06 single point, with its SCF unconverged, 2 runs (14 atoms, 48 k-points, spin-polarised): 1.7 min each on 16 vCPUs.", "Our DFT code, PBEsol+U single point, 9 runs (14 atoms, spin-polarised): from 9 s (36 k-points, light settings) to 59 s (200 k-points) on 4 vCPUs (Intel Xeon), summing to 3.9 min.", "Our DFT code, PBEsol+U search for the lowest filling of the orbitals, 3 runs (14 atoms, 3×3×3 k-mesh, spin-polarised, light settings): 10 to 22 s each on 4 vCPUs (Intel Xeon), summing to 42 s.", "Our DFT code, PBEsol+U single point with band energies, 2 runs (14 atoms, 200 k-points, bands at 134 k-points, spin-polarised): 16 to 18 s each on 16 vCPUs (AMD EPYC).", "Our DFT code, PBEsol+U single point with band energies, 3 runs (14 atoms, 200 k-points, spin-polarised): from 26 s (bands at 8 k-points) to 59 s (bands at 20 k-points) on 4 vCPUs (Intel Xeon), summing to 1.9 min.", "Our DFT code, PBEsol+U DFPT permittivity and Born charges with their ground state (14 atoms, 200 k-points, 800-point k-mesh for the field's response in a reduced basis, spin-polarised): 9.6 min on 16 vCPUs (AMD EPYC).", "Our DFT code, PBEsol+U relaxation (14 atoms, 120 k-points, spin-polarised, 6 steps): 85 s on 16 vCPUs (AMD EPYC).", "Our DFT code, PBEsol+U DFPT Γ-point phonons, permittivity and Born charges with their ground state (14 atoms, 200 k-points, 800-point k-mesh for the field's response in a reduced basis, spin-polarised): 24 min on 16 vCPUs (AMD EPYC).", "Together these used 21 vCPU-hours."]}}